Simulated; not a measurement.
{"formula": "PdAsS", "space_group": "Pbcn", "property": "band gap", "method": {"name": "HSE06, without phonons or spin–orbit coupling, but for the values that name the coupling", "program": "dft", "known_error": "In our tests on nine compounds of Pd, Pt or Ir without moments, none an oxide, fluoride or chloride, HSE06 missed the measured gap by 0.3 eV on average, either way."}, "notes": ["HSE06's band edges were sought on its k-mesh, at points where the ground state's bands lie at or near their edges, and where its own levels pointed to a narrower gap. So a place that symmetry doesn't fix is usually taken from those bands, and is only rough.", "Coordinates of k are in the reciprocal axes of the conventional cell."], "caution": "The crystal's structure or ground state is in some doubt; see the notes after the results.", "structure": {"cell": {"a": 13.725, "b": 5.842, "c": 5.89}, "sites": [["Pd", "8d", 0.1169, 0.2404, 0.1662], ["As", "8d", 0.0875, 0.3731, 0.7878], ["S", "8d", 0.1563, 0.1287, 0.5388]], "relaxed_in": "r²SCAN+rVV10", "starting_structure": "a guess, made by putting other elements into another crystal's structure, and relaxing or resizing it with learned potentials"}, "values": {"band_gap_eV": 1.46, "gap_type": "indirect", "valence_top_at": "near k = (0.41, 0.5, 0.12)", "conduction_bottom_at": "Γ", "least_direct_gap_eV": 1.62, "least_direct_gap_at": "Γ", "band_gap_with_spin_orbit_eV": 1.46}, "ground_state": {"method": "r²SCAN+rVV10", "program": "dft", "energy_above_hull_meV_per_atom": 50, "band_gap_eV": 0.81, "magnetic_order": "none"}, "notes_on_the_results": {"notes": ["Spin–orbit coupling doesn't change the gap in r²SCAN on this structure, and so is taken not to change HSE06's.", "The remaining notes are on the crystal's structure and ground state.", "The crystal lies 50 meV per atom above another structure of this formula, a measured one (COD 9012262) in space group P2_13."]}, "run_times": {"this_property": ["HSE06 single point with band energies (24 atoms, 36 k-points, bands at 8 k-points): 90 s on 32 vCPUs (Intel Xeon).", "r²SCAN single point, 2 runs (24 atoms): 21 s (18 k-points) and 89 s (80 k-points) on 4 vCPUs (Intel Xeon).", "r²SCAN single point with band energies, 3 runs (24 atoms, 60 k-points): from 21 s (bands at 10 k-points) to 42 s (bands at 87 k-points) on 16 vCPUs (Intel Xeon), summing to 89 s.", "r²SCAN+SOC single point with band energies (24 atoms, 32 k-points, with a search for the band edges over many further k-points): 55 s on 16 vCPUs (Intel Xeon).", "Together these used 94 vCPU-minutes.", "Of these, the runs added for a study of the band edges with spin–orbit coupling (methods run: r²SCAN, r²SCAN+SOC) used 46 vCPU-minutes.", "A calculation may also rest on runs that weren't added for it."]}}